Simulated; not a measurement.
{"material": "amorphous Si₉₀B₁₀ oxynitride with 25% N", "nominal_atomic_percent": {"B": 3.66, "N": 15.85, "O": 47.56, "Si": 32.93}, "how_its_cells_were_made": "The learned potential PET-MAD-S 1.6 cooled 6 melts of about 99 atoms (starting temperature 4100 to 4500 K) at 110 to 120 K/ps, with its pressure corrected to DFT's, to 45% of their starting temperature, and then to 300 K in a few ps. VASP, in r²SCAN+rVV10 without spin, then relaxed each glass's atoms and volume at 0 K. Springs kept the hot anions from pairing. So fast a quench leaves more disorder than a real glass has, and the composition may really crystallise or unmix.", "caution": "Some of these results are doubtful; see the notes after them.", "cell": "Number 6 of 6. One cell's values scatter about the glass's.", "atoms_in_the_cell": {"B": 3, "N": 15, "O": 46, "Si": 32}, "structure": {"method": "A learned potential's quench, last relaxed in r²SCAN+rVV10 by our DFT code.", "cubic_cell_side_angstrom": 10.826, "positions_angstrom": {"B": [[9.29, 1.63, 7.76], [2.09, 10.37, 8.56], [1.53, 0.67, 10.44]], "N": [[0.52, 8.28, 10.73], [4.52, 10.44, 2.62], [2.05, 3.82, 3.87], [2.14, 10.57, 7.16], [1.32, 0.08, 0.74], [4.59, 9.24, 6.73], [0.17, 3.89, 2.0], [4.1, 4.88, 9.19], [2.81, 4.55, 0.97], [1.03, 6.82, 8.75], [2.35, 8.62, 2.1], [8.4, 2.76, 7.98], [1.98, 5.65, 5.99], [1.81, 0.92, 9.12], [8.98, 7.03, 8.99]], "O": [[6.48, 5.55, 2.58], [4.61, 5.5, 4.38], [3.19, 7.44, 4.54], [8.56, 0.9, 4.52], [6.92, 8.85, 9.76], [6.52, 7.31, 4.5], [2.03, 8.12, 6.71], [6.91, 9.81, 5.37], [6.53, 1.53, 3.15], [4.81, 7.58, 2.53], [4.44, 6.28, 6.87], [1.55, 6.0, 3.14], [4.62, 8.97, 0.38], [3.94, 1.76, 7.72], [10.01, 1.25, 6.67], [2.77, 9.82, 4.73], [8.83, 8.51, 4.15], [10.5, 9.38, 2.28], [6.19, 4.29, 0.31], [6.6, 10.55, 0.96], [10.46, 4.66, 4.58], [2.51, 9.27, 9.23], [7.32, 3.04, 5.46], [9.97, 3.35, 10.28], [0.12, 2.08, 4.29], [9.54, 1.06, 9.01], [2.7, 1.31, 3.76], [6.26, 0.64, 7.28], [8.05, 7.79, 6.58], [4.85, 0.61, 5.12], [8.68, 3.09, 3.29], [10.7, 10.31, 4.8], [0.61, 7.95, 4.21], [1.89, 2.3, 6.23], [8.43, 5.18, 6.83], [7.25, 6.72, 0.32], [3.03, 6.99, 10.57], [10.44, 6.77, 6.59], [5.24, 1.91, 1.03], [5.12, 0.0, 9.53], [5.76, 2.47, 9.28], [6.06, 4.27, 7.36], [10.57, 5.79, 0.1], [8.57, 4.7, 1.28], [7.72, 2.2, 10.81], [6.34, 6.49, 8.67]], "Si": [[5.57, 6.51, 3.49], [7.53, 3.82, 6.91], [2.41, 1.37, 7.5], [10.5, 7.01, 9.85], [7.11, 5.34, 1.12], [2.01, 7.65, 3.46], [10.01, 0.86, 5.13], [4.07, 8.9, 1.9], [3.63, 6.18, 5.52], [0.92, 9.35, 1.22], [3.74, 0.1, 4.07], [8.82, 2.4, 9.65], [8.96, 6.65, 7.26], [5.19, 5.46, 8.09], [10.21, 3.49, 3.46], [5.75, 0.68, 1.99], [7.55, 8.36, 5.15], [10.02, 4.41, 0.67], [5.28, 1.19, 8.44], [1.21, 5.11, 4.62], [5.62, 10.39, 6.18], [1.82, 4.45, 2.23], [1.17, 6.83, 7.05], [6.16, 2.72, 10.8], [1.93, 7.87, 9.79], [7.35, 7.29, 9.62], [5.85, 9.78, 10.53], [3.33, 5.38, 10.5], [10.31, 9.04, 3.84], [3.02, 9.36, 6.32], [1.86, 2.33, 4.61], [7.63, 2.17, 4.14]]}}, "density": {"method": "The volume that VASP's r²SCAN+rVV10 gave after the learned potential's quench.", "known_error": "It was 4% from the measured density (root mean square) in 45 oxide glasses and dense films.", "g_per_cm3": 2.46}, "thermal_conductivity": {"method": "Calculated by the harmonic theory of Allen and Feldman, in r²SCAN+rVV10 without spin, by our plane-wave PAW DFT code. That relaxed the cell's atoms again at its volume, to 0.003 eV/Å, and found its force constants by perturbation theory, at 500 eV and Γ. They were interpolated to 4×4×4 wavevectors, with the long-ranged forces of the Born charges. A mode's diffusivity sums its couplings to the others by the heat flux, and we gave that sum's delta function a Gaussian's standard deviation of 1.7 meV, which is four spacings of the lower half of the modes. The modes have Bose–Einstein statistics, and the structure is frozen at every temperature. Anharmonicity, the long free paths of sound waves, any electrons' heat and a film's interfaces are left out.", "known_error": "It usually reads low, and it failed its check on films. For about 55 bulk oxide glasses at room temperature, it gave a median 0.8 of the measured value, and 0.65 to 1.1 for eight in ten. About a quarter of those were measured as diffusivities, which we multiplied by our own heat capacities. For 19 oxide and nitride films the median was 0.8 too, but that range was 0.5 to 1.6, and it predicted the changes between one laboratory's films no better than assuming none. In–Zn and In–Ga–Zn oxides read 0.45 to 0.75, and no oxide of Hf or Zr could be checked. Other temperatures are nearly unchecked, and the cold values can be much lower still, as Si₃N₄'s was at 100 K.", "at_300_k_w_per_m_k": 0.999, "along_x_y_and_z_at_300_k_w_per_m_k": [0.916, 0.857, 1.22], "by_temperature_w_per_m_k": {"100 K": 0.451, "150 K": 0.658, "200 K": 0.807, "250 K": 0.916, "300 K": 0.999, "400 K": 1.11, "500 K": 1.18, "600 K": 1.23}}, "dielectric_response": {"method": "Perturbation theory in r²SCAN+rVV10 by our DFT code, on a shifted 2×2×2 mesh, with the ions' part from the harmonic modes at Γ. One soft mode can dominate that part in a cell.", "known_error": "These weren't themselves checked against measurements. In 356 oxide cells both constants were a median 2% above those of a method in VASP, whose static constant erred by about 25% against measured oxides. That one was 1.6 to 1.8 times too high for five of nine films with much La or Zr, and only 0.4 to 0.6 of the four highest measured constants, those of Nb₂O₅, SrTa₂O₆, LaLuO₃ and a bismuth borate.", "electronic_dielectric_constant": 2.6, "static_dielectric_constant": 4.86, "mean_born_charges_e": {"B": 1.73, "N": -1.97, "O": -1.73, "Si": 3.25}}, "notes_on_the_results": {"caution": ["In this cell, as last relaxed in r²SCAN+rVV10 by our DFT code, boron has only two neighbours within 2 Å at 1 of 3 sites. The learned potential's fast quench often leaves such atoms, which a real glass needn't have. In r²SCAN+rVV10, cells with them typically have a harmonic mode at 1,800 to 2,100 cm⁻¹, which cells without them lack."]}, "run_times": ["r²SCAN+rVV10 relaxation, perturbation theory with a field and Allen–Feldman sums in our DFT code (96 atoms): 356 s on 16 vCPUs (AMD EPYC)."]}